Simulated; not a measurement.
{"formula": "C16H22La2O14P4", "space_group": "P-1", "property": "orbital make-up of the electronic states", "method": {"name": "r²SCAN+rVV10, with Löwdin's projections of the states", "program": "our DFT code", "known_error": "In our tests on 61 crystals, our DFT code and VASP agreed within 0.05 eV on a centre and 1 point on a share nine times in ten, but another choice of orbitals often changes a share by 10 to 60% of itself, and typically moves a centre by 0.1 eV, or by 0.3 for an early metal's d and 0.7 for a metal's p."}, "notes": ["Our DFT code projects the states on free atoms' orbitals, made orthogonal by Löwdin's method, and our own script averages over energy, so counts and shares are approximate.", "A shell's centre is the mean energy of the middle 80% of its filled states, over all its element's atoms, and its marks are the means around their 10% and 90% points. Its count includes its share of the bonds, so a formally empty shell has one too.", "What a shell has below the lowest energy that is counted, as in the 2s bands of N, O and F, is left out, so its count can be short.", "Energies are from the valence-band top, and states are counted down to −12 eV. A shell may have gaps between its marks, so its centre is a mean and needn't be a level. Weight in a distant band can pull a mark far out, and the centre too.", "The shares of the highest filled and the lowest empty state are means over any states that are degenerate with them. Those within 0.3 eV can differ, since a flatter band nearby can outweigh that state.", "The rest of the states lies in shells that aren't named, such as most elements' outer s, or in no orbital, as between the atoms. Most metals' empty p shells aren't projected on, so their neighbours' counts and shares take in part of that weight.", "The d shell of La is wide enough to take in part of the neighbours' states, so its weight in the filled states can be too high.", "The f shell of La is empty in the free atom, so its count is mixed in from other states, and its weight in the filled states depends much on the projection.", "The remaining notes are on the crystal's structure and ground state.", "The gap in r²SCAN+rVV10 is typically 20 to 30% too narrow, by our tests."], "structure": {"cell": {"a": 5.675, "b": 9.578, "c": 11.739, "alpha": 104.57, "beta": 96.38, "gamma": 105.55}, "sites": [["La", "2i", 0.141, 0.3206, 0.4975], ["H", "2i", 0.0302, 0.4963, 0.1606], ["H", "2i", 0.0538, 0.2695, 0.8467], ["H", "2i", 0.0988, 0.3287, 0.1626], ["H", "2i", 0.199, 0.64, 0.0407], ["H", "2i", 0.2454, 0.1627, 0.7922], ["H", "2i", 0.2867, 0.8577, 0.04], ["H", "2i", 0.3283, 0.9816, 0.8809], ["H", "2i", 0.3696, 0.8783, 0.668], ["H", "2i", 0.3728, 0.7132, 0.6576], ["H", "2i", 0.4564, 0.8342, 0.3225], ["H", "2i", 0.4632, 0.6874, 0.8922], ["C", "2i", 0.0271, 0.0737, 0.9098], ["C", "2i", 0.0616, 0.1533, 0.8151], ["C", "2i", 0.1589, 0.9192, 0.0226], ["C", "2i", 0.1846, 0.9908, 0.9334], ["C", "2i", 0.1835, 0.4497, 0.1738], ["C", "2i", 0.3329, 0.5791, 0.0231], ["C", "2i", 0.3495, 0.4746, 0.0854], ["C", "2i", 0.4799, 0.6048, 0.9388], ["P", "2i", 0.1591, 0.9385, 0.3247], ["P", "2i", 0.325, 0.5327, 0.3303], ["O", "2i", 0.0793, 0.8532, 0.4128], ["O", "2i", 0.1056, 0.5256, 0.3975], ["O", "2i", 0.1892, 0.1058, 0.3609], ["O", "2i", 0.2626, 0.776, 0.6577], ["O", "2i", 0.422, 0.9223, 0.299], ["O", "2i", 0.4744, 0.436, 0.3726], ["O", "2i", 0.4958, 0.3076, 0.6445]], "relaxed_in": "r²SCAN+rVV10", "starting_structure": "a measured one from the Crystallography Open Database"}, "values": {"filled_shells": {"La 5d": {"electrons_per_atom": 1.1, "centre_eV": -3.91, "lower_mark_eV": -6.6, "upper_mark_eV": -1.9}, "La 4f": {"electrons_per_atom": 0.2, "centre_eV": -2.88, "lower_mark_eV": -5.8, "upper_mark_eV": -1.5}, "H 1s": {"electrons_per_atom": 0.6, "centre_eV": -5.75, "lower_mark_eV": -9.8, "upper_mark_eV": -2.7}, "C 2p": {"electrons_per_atom": 3.0, "centre_eV": -4.45, "lower_mark_eV": -8.8, "upper_mark_eV": -0.8}, "P 3p": {"electrons_per_atom": 1.3, "centre_eV": -5.63, "lower_mark_eV": -8.8, "upper_mark_eV": -3.3}, "O 2p": {"electrons_per_atom": 4.9, "centre_eV": -3.38, "lower_mark_eV": -7.1, "upper_mark_eV": -1.6}}, "shares_within_0.3_eV_of_the_valence_band_top_percent": {"C 2p": 83, "O 2p": 9, "H 1s": 3, "P 3p": 2, "the rest": 3}, "shares_within_0.3_eV_of_the_conduction_band_bottom_percent": {"C 2p": 83, "H 1s": 3, "La 4f": 2, "P 3p": 1, "O 2p": 1, "La 5d": 1, "the rest": 9}, "shares_of_the_highest_filled_state_percent": {"C 2p": 84, "O 2p": 8, "H 1s": 3, "P 3p": 2, "the rest": 3}, "shares_of_the_lowest_empty_state_percent": {"C 2p": 88, "H 1s": 1, "P 3p": 1, "O 2p": 1, "La 5d": 1, "the rest": 8}}, "ground_state": {"method": "r²SCAN+rVV10", "program": "our DFT code", "energy_above_hull_meV_per_atom": 94, "magnetic_order": "none"}, "run_times": {"this_property": ["Our DFT code, r²SCAN+rVV10 single point with density of states (58 atoms, 45 k-points, 385-point k-mesh for the density of states): 2.4 min on 16 vCPUs (AMD EPYC)."]}}